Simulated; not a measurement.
{"formula": "SrY2Au2", "space_group": "P4/mbm", "property": "plasma frequency and Fermi velocity", "method": {"name": "r²SCAN", "program": "The DFT code and BoltzTraP2 26.3.1", "known_error": "In our tests on 28 metals, its plasma frequencies missed the measured ones by 13% in the median and were mostly too high, most of all in the magnets Fe and FeSn, at 1.7 and 2.6 times the measured."}, "notes": ["BoltzTraP2 interpolated the bands from 504 irreducible k-points. The sums over the Fermi surface are at 300 K, without spin–orbit coupling. The plasma frequency is Drude's, unscreened. All electrons are taken to have one mean free path λ, which isn't calculated. Correlations that make electrons heavier are left out."], "values": {"plasma_frequency_eV": 2.75, "rms_fermi_velocity_1e5_m_per_s": 2.92, "resistivity_times_mean_free_path_1e-16_ohm_m2": 21.0, "lowest_plasma_frequency_eV": 2.57, "highest_plasma_frequency_eV": 3.08, "resistivity_times_mean_free_path_along_best_axis_1e-16_ohm_m2": 17.5, "resistivity_times_mean_free_path_along_worst_axis_1e-16_ohm_m2": 23.3}, "structure": {"cell": {"a": 8.345, "c": 3.89}, "sites": [["Sr", "2a", 0, 0, 0], ["Y", "4h", 0.1516, 0.6516, 0.5], ["Au", "4g", 0.3645, 0.8645, 0]], "relaxed_in": "r²SCAN", "starting_structure": "a calculated one from the Alexandria database"}, "ground_state": {"method": "r²SCAN", "program": "dft", "energy_above_hull_meV_per_atom": 123, "magnetic_order": "none"}, "notes_on_the_results": {"notes": ["The plasma frequency is 2.57 eV in the ab plane and 3.08 along c, with a root mean square of 2.75. On their own k-mesh, these sums have 0.92 states per eV and atom at the Fermi level.", "The resistivity times λ is 23.3 × 10⁻¹⁶ Ω m² in the ab plane and 17.5 along c, with a harmonic mean of 21.0."]}, "run_times": {"this_property": ["r²SCAN single point with band energies (10 atoms, 160 k-points, bands at 42 k-points): 23 s on 4 vCPUs (Intel Xeon).", "r²SCAN single point with band energies, 6 runs (10 atoms, 160 k-points): from 6 s (bands at 96 k-points) to 29 s (bands at 320 k-points) on 16 vCPUs, summing to 2.1 min.", "BoltzTraP2, band interpolation and Boltzmann transport, 4 runs (10 atoms, 8 bands): from 4 s (42 irreducible k-points) to 6 s (504 irreducible k-points) on 4 vCPUs (AMD EPYC), summing to 18 s.", "Together these used 36 vCPU-minutes."]}}